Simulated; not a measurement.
{"formula": "Eu2(CO3)2(C2O4)·2H2O", "space_group": "Amm2", "property": "lattice thermal conductivity", "of": {"temperature_K": 300}, "method": {"name": "the phonons' Boltzmann equation by relaxation times, with three-phonon and isotope scattering but none by spins, and wave-like tunnelling between branches, on forces from r²SCAN", "program": "The DFT code and phono3py 4.13, with our own scripts for the force constants", "known_error": "In our tests near 300 K, some in PBEsol, crystals that were too anharmonic for this method or had imaginary modes came out at 0.3 to 4 times the measured value."}, "notes": ["Hydrogen's zero-point motion is large, and its effect on the force constants is left out. An element's sites are numbered in the order in which the structure lists them.", "Wavevectors q are in the reciprocal axes of the conventional cell. After ≡ comes the shortest equivalent one.", "The remaining notes are on the crystal's structure and ground state.", "r²SCAN puts Eu's filled 4f levels too high, which narrows the gap of a compound of divalent Eu or closes it, and its volume can be 5% too small. It also binds trivalent Eu too weakly, by about 0.6 eV for each Eu atom beyond its usual error, in our test against measurement.", "Beside the open 4f shell of trivalent Ce, Eu or Yb, the gap in r²SCAN usually opens at the 4f levels, and was 4 to 8 times too narrow in our tests on five oxides.", "r²SCAN can choose the wrong magnetic order, or give one to a crystal that really has none."], "caution": "Some of these results are doubtful; see the notes after them.", "values": {"conductivity_W_per_m_K": null}, "structure": {"cell": {"a": 4.841, "b": 15.294, "c": 7.972}, "sites": [["Eu", "4d", 0, 0.2078, 0], ["H", "4d", 0, 0.0977, 0.4013], ["H", "4d", 0, 0.0975, 0.6038], ["C", "2a", 0, 0, 0.101], ["C", "2a", 0, 0, 0.9054], ["C", "4e", 0.5, 0.2289, 0.1906], ["O", "4d", 0, 0.0732, 0.1717], ["O", "4d", 0, 0.0731, 0.8341], ["O", "4d", 0, 0.1333, 0.5028], ["O", "4e", 0.5, 0.1872, 0.0493], ["O", "8f", 0.2665, 0.2492, 0.2525]], "relaxed_in": "r²SCAN", "starting_structure": "a measured one from the Crystallography Open Database"}, "ground_state": {"method": "r²SCAN", "program": "dft", "energy_above_hull_meV_per_atom": 15, "magnetic_order": "ferrimagnetic"}, "notes_on_the_results": {"notes": ["The conductivity isn't settled, since the fitted force constants give imaginary phonons, among them one of 67i cm⁻¹ at the zone-boundary point q = (0, 0, 1) ≡ (0, 1, 0) (in the Brillouin zone of Amm2), with 90% of its kinetic energy on O (46% on O3 and 33% on O5). That may be the fit's error or a real instability.", "With the imaginary modes simply left out, phono3py gives 0.92 W/(m K) at 300 K, as a mean over directions, with principal values from 0.79 to 1.1. That is by relaxation times and tunnelling, and without four-phonon scattering. It may be far off, and counts as no value. In our test in DFT, five real crystals with modes of up to 110i cm⁻¹ came out at 0.3 to 1.9 times their measured conductivities.", "The forces are those of the ferrimagnetic state that was calculated, at 0 K. Its spins then have less symmetry than the crystal, so the fit averages the force constants over their domains, and misses the harmonic forces by 2.8%. Heat that the spins carry is left out, and so is their scattering of phonons. That scattering would lower the lattice's part, above all where the spins are disordered. In our test at 300 K, MnF₂, MnO and MnTe, and NiO and Fe₂O₃ with a U, came out at 0.7 to 1.4 times their measured conductivities, but Cr₂O₃ at 3.4 times.", "Its harmonic spectrum, by frozen waves, isn't settled, since shifts of the atoms by about 0.003 Å changed the energy or the moments by more than harmonic forces allow. So its stability isn't known, and the same may have spoilt the numbers here.", "The remaining notes are on the crystal's structure and ground state.", "Its Eu has a moment of about 6 μB, which marks it as trivalent, or nearly so. The real trivalent ion has no moment in its ground state, since its orbital moment, which is left out here, cancels its spin. r²SCAN also puts its one empty majority-spin 4f level at or just above the Fermi level, which closes any real gap or makes it far too narrow.", "Its opposed Eu moments are equal, as in an antiferromagnet, and it counts as ferrimagnetic only because the cell that was calculated lacks the symmetry that relates their sites in the structure that is given.", "In its magnetic order, a distortion shifts atoms by up to 0.10 Å, which is averaged out in the structure that is given."]}, "run_times": {"this_property": ["Drawing of randomly displaced supercells: 4 s on 4 vCPUs (Intel Xeon).", "r²SCAN single point, 40 runs (spin-polarised): from 2.4 min (132 atoms, 12 k-points) to 18 min (220 atoms, 12 k-points) on 16 vCPUs (AMD EPYC), summing to 4.9 h.", "phono3py, harmonic phonons, after a fit of force constants to given forces (22 atoms, 270 q-points): 2.9 min on 16 vCPUs (AMD EPYC).", "phono3py, phonon Boltzmann transport by relaxation times with three-phonon scattering, after a fit of force constants to given forces (22 atoms, 270 q-points): 3.9 min on 16 vCPUs (AMD EPYC).", "Together these used 80 vCPU-hours."]}}